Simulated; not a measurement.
{"formula": "EuICl", "space_group": "Pnma", "property": "relaxed structure and formation energy", "method": {"name": "r²SCAN+rVV10", "program": "our DFT code"}, "notes": ["A learned potential took the relaxation's first steps, and DFT finished it. No distortion of lower symmetry was looked for, except any that an order of spins or orbitals brings, so the crystal may be unstable against one.", "The values with spin–orbit coupling rest on a further run, with no atom moved and the spins started along c. All the others leave it out. In our tests on six compounds, our DFT code and VASP differed by 0.01 eV per atom on average in the coupling's effect on the formation energy.", "The hull is built from a list of measured and predicted phases of these elements, in the same method. Most of those were relaxed by a learned potential and then loosely by DFT, which in a few left the potential's cell as it was.", "Our list of phases has no other structure of this formula, so none was compared.", "The relaxed crystal is itself among the listed phases, one from the Materials Project.", "r²SCAN can make the volume of a compound of divalent Eu 5% too small.", "With spin–orbit coupling a gap in r²SCAN+rVV10 is usually too narrow, so it needn't be nearer the real one than the gap without.", "r²SCAN+rVV10 can choose the wrong magnetic order, or give one to a crystal that really has none."], "structure": {"cell": {"a": 8.128, "b": 4.646, "c": 9.375}, "sites": [["Eu", "4c", 0.2165, 0.25, 0.1227], ["I", "4c", 0.4741, 0.25, 0.8312], ["Cl", "4c", 0.3566, 0.25, 0.4359]], "relaxed_in": "r²SCAN+rVV10", "before_relaxation": {"source": "a calculated one from the Materials Project", "space_group": "Pnma", "cell": {"a": 8.216, "b": 4.685, "c": 9.483}, "sites": [["Eu", "4c", 0.2136, 0.25, 0.1231], ["I", "4c", 0.4743, 0.25, 0.8316], ["Cl", "4c", 0.3569, 0.25, 0.4374]]}}, "values": {"formation_energy_eV_per_atom": -2.383, "energy_above_hull_meV_per_atom": 0, "cohesive_energy_eV_per_atom": 4.1, "band_gap_eV": 1.08, "gap_is_direct": true, "least_direct_gap_eV": 1.08, "density_g_per_cm3": 5.9, "volume_Å3_per_atom": 29.5, "magnetic_order": "ferromagnetic", "kind_of_order_is_decided_in_this_method": true, "net_moment_μB_per_formula_unit": 7.0, "formation_energy_with_spin_orbit_eV_per_atom": -2.367, "band_gap_with_spin_orbit_eV": 0.8, "dimensions_of_bonding": 3, "is_polar": false, "nearest_neighbours_Å": {"Eu–Cl": 2.97, "Eu–I": 3.41}, "neighbours": {"Eu": "4 Cl (2 at 2.97, 1 at 2.98 and 1 at 3.15 Å) and 5 I (2 at 3.41, 1 at 3.44 and 2 at 3.45 Å)", "I": "5 Eu (2 at 3.41, 1 at 3.44 and 2 at 3.45 Å)", "Cl": "4 Eu (2 at 2.97, 1 at 2.98 and 1 at 3.15 Å)"}, "lowest_mixture_of_other_formulas": [{"formula": "EuCl2", "space_group": "Pnma", "share_of_atoms": 0.5, "formation_energy_eV_per_atom": -2.838, "structure_is_from": "the Materials Project"}, {"formula": "EuI2", "space_group": "Pnma", "share_of_atoms": 0.5, "formation_energy_eV_per_atom": -1.856, "structure_is_from": "the Materials Project"}], "energy_above_that_mixture_meV_per_atom": -36}, "notes_on_the_results": {"notes": ["Through its 5 I and 4 Cl, Eu shares faces with 4 Eu, edges with 8 Eu, and corners with 4 Eu.", "The formation energy is relative to distorted bcc Eu (antiferromagnetic in r²SCAN+rVV10), solid I₂ and Cl₂ molecules.", "The band gap is direct, at Γ. Both edges of the gap belong to the majority spin. The valence bands are as high at the zone-boundary point k = (0.5, 0, 0), to within 0.01 eV. r²SCAN puts europium's filled 4f states too high, so the real gap may be much wider than r²SCAN's. Here k is in the reciprocal axes of the conventional cell."], "on_the_method": {"known_error": "On compounds with a large volume per atom in our tests, it missed measured formation enthalpies by 0.06 eV per atom and volumes by 1.7% on average. Its competing phases and elements may have used any of our builds. Put on one zero, their energies agreed within 0.13 meV per atom in nine of ten, but about one magnetic run in fifty ended in another state."}}, "run_times": {"relaxation_and_ground_state": ["Our DFT code, r²SCAN+rVV10 single point, 7 runs (12 atoms, spin-polarised): from 12 s to 28 s (both of those: 45 k-points, light settings) on 4 vCPUs, summing to 1.8 min.", "Our DFT code, r²SCAN+rVV10 single point, 13 runs (spin-polarised): from 8 s (24 atoms, 16 k-points, light settings) to 57 s (48 atoms, 28 k-points) on 16 vCPUs, summing to 5.0 min.", "Our DFT code, r²SCAN+rVV10 relaxation (12 atoms, 45 k-points, spin-polarised, 4 steps): 8 s on 16 vCPUs (AMD EPYC).", "Our DFT code, r²SCAN+rVV10 single point with band energies, 3 runs (12 atoms, spin-polarised): from 8 s (24 k-points, bands at 13 k-points) to 33 s (112 k-points, bands at 67 k-points) on 16 vCPUs (Intel Xeon), summing to 71 s.", "Our DFT code, r²SCAN+rVV10+SOC single point with band energies, 2 runs (12 atoms, 24 k-points): 33 s (bands at 13 k-points) and 37 s (with a search for the band edges over many further k-points) on 16 vCPUs (Intel Xeon).", "Together these used 2.1 vCPU-hours."]}}